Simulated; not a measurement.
{"formula": "Y2Au4Ga3Al", "space_group": "P-4m2", "property": "orbital make-up of the electronic states", "method": {"name": "r²SCAN, with Löwdin's projections of the states", "program": "our DFT code", "known_error": "In our tests on 61 crystals, our DFT code and VASP agreed within 0.05 eV on a centre and 1 point on a share nine times in ten, but another choice of orbitals often changes a share by 10 to 60% of itself, and typically moves a centre by 0.1 eV, or by 0.3 for an early metal's d and 0.7 for a metal's p."}, "notes": ["Our DFT code projects the states on free atoms' orbitals, made orthogonal by Löwdin's method, and our own script averages over energy, so counts and shares are approximate.", "A shell's centre is the mean energy of the middle 80% of its filled states, over all its element's atoms, and its marks are the means around their 10% and 90% points. Its count includes its share of the bonds, so a formally empty shell has one too.", "Energies are from the Fermi level, and states are counted down to −12 eV, or −17 for Y 4d, Ga 4s, Ga 4p and Al 3p. A shell may have gaps between its marks, so its centre is a mean and needn't be a level. Weight in a distant band can pull a mark far out, and the centre too.", "Densities of states are of both spins, and are converged to about 5%, except beside narrow peaks and in dips. Those at the Fermi level are averaged over about 0.1 eV, so beside a steep edge they take in its tail.", "The rest of the states lies in shells that aren't named, such as most elements' outer s, or in no orbital, as between the atoms. Most metals' empty p shells aren't projected on, so their neighbours' counts and shares take in part of that weight.", "The d shell of Y is wide enough to take in part of the neighbours' states, so its weight in the filled states and at the Fermi level can be too high.", "These states are calculated without spin–orbit coupling, which would split Au 5d."], "values": {"filled_shells": {"Y 4d": {"electrons_per_atom": 2.0, "centre_eV": -2.37, "lower_mark_eV": -7.1, "upper_mark_eV": -0.3}, "Au 5d": {"electrons_per_atom": 9.5, "centre_eV": -5.42, "lower_mark_eV": -6.6, "upper_mark_eV": -3.8}, "Ga 4s": {"electrons_per_atom": 1.2, "centre_eV": -6.99, "lower_mark_eV": -9.5, "upper_mark_eV": -1.9}, "Ga 4p": {"electrons_per_atom": 2.5, "centre_eV": -3.37, "lower_mark_eV": -7.0, "upper_mark_eV": -0.5}, "Al 3p": {"electrons_per_atom": 2.3, "centre_eV": -3.6, "lower_mark_eV": -8.1, "upper_mark_eV": -0.6}}, "states_at_the_fermi_level_per_eV_per_atom": 0.43, "mean_states_per_eV_per_atom_in_ranges_from_the_fermi_level": {"−1.5 to 0 eV": 0.47, "−0.3 to 0 eV": 0.42, "0 to 0.3 eV": 0.4, "0 to 1.5 eV": 0.32}, "shares_at_the_fermi_level_percent": {"Y 4d": 39, "Ga 4p": 30, "Au 5d": 10, "Al 3p": 7, "Ga 4s": 3, "the rest": 10}, "states_at_the_fermi_level_per_eV_per_atom_of_its_element": {"Y 4d": 0.84, "Au 5d": 0.11, "Ga 4s": 0.05, "Ga 4p": 0.43, "Al 3p": 0.31}}, "structure": {"cell": {"a": 4.277, "c": 10.676}, "sites": [["Y", "2g", 0, 0.5, 0.2454], ["Au", "1a", 0, 0, 0], ["Au", "1b", 0.5, 0.5, 0], ["Au", "2g", 0, 0.5, 0.6336], ["Ga", "1c", 0.5, 0.5, 0.5], ["Ga", "2g", 0, 0.5, 0.8643], ["Al", "1d", 0, 0, 0.5]], "relaxed_in": "r²SCAN", "starting_structure": "a calculated one from the Alexandria database"}, "ground_state": {"method": "r²SCAN", "program": "our DFT code", "energy_above_hull_meV_per_atom": 1, "magnetic_order": "none"}, "notes_on_the_results": {"notes": ["Within 1.5 eV of the Fermi level the density of states, per eV and atom and averaged over about 0.1 eV, is highest (0.54) at −0.90 eV. Within 1.5 eV of the Fermi level it is lowest (0.27) at +1.40 eV."]}, "run_times": {"this_property": ["Our DFT code, r²SCAN single point with density of states (10 atoms, 256 k-points, 1,350-point k-mesh for the density of states): 34 s on 16 vCPUs (AMD EPYC)."]}}